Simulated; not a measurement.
{"formula": "La2CoAlO6", "space_group": "R-3", "property": "phonon spectrum", "method": {"name": "harmonic phonons by finite displacements in r²SCAN+U", "program": "The DFT code for the forces and phonopy 4.13 for the interpolation, with our own scripts for the force constants and sums", "known_error": "In our tests of r²SCAN on insulators without moments, the highest optical frequency at Γ, without any longitudinal shift, was typically 1.3% from the measured one (91 crystals) and the entropy at 298 K 1.2% (62), with nine in ten within about 6 and 4%, but one soft polar mode was 30% too low."}, "notes": ["The force constants are from frozen waves at 8 distinct wavevectors, on a superlattice that is at least 10 Å across.", "Its magnetic state has less symmetry than its space group, as has any distortion that comes with it, which can split modes, and where it makes two kinds of one named point, the softer is listed.", "The LO–TO splitting is from Born charges and ε∞ found by perturbation theory with r²SCAN+U.", "The sums over the modes are given whether or not the crystal survives to each temperature, and leave out anharmonicity and thermal expansion.", "An instability between the calculated wavevectors could be missed, as could a weak one to a uniform strain.", "The Debye temperature is that of a Debye spectrum with the same mean frequency, and can lie far from the usual one, which rests on the sound waves.", "Wavevectors q are in the reciprocal axes of the conventional cell.", "The remaining notes are on the crystal's structure and ground state.", "In a compound of low-spin Fe, Co or Ni without moments, the gap in r²SCAN+U can be too wide as well as too narrow."], "caution": "Some of these results are doubtful; see the notes after them.", "values": {"has_imaginary_modes": false, "highest_frequency_cm-1": 761, "optical_frequencies_at_gamma_cm-1": [48, 55, 139, 155, 156, 158, 176, 177, 185, 299, 301, 361, 390, 407, 408, 418, 436, 436, 438, 443, 445, 559, 559, 609, 622, 622, 761], "frequencies_at_zone_boundary_cm-1": {"q = (0, 1/2, 1)": [78, 92, 106, 134, 135, 144, 214, 219, 221, 288, 294, 299, 329, 338, 343, 351, 356, 360, 396, 406, 457, 465, 510, 534, 562, 600, 614, 615, 669, 736], "q = (1/2, 0, 1/2)": [103, 104, 120, 125, 131, 138, 184, 201, 212, 224, 243, 257, 304, 347, 359, 363, 384, 384, 400, 425, 429, 436, 508, 531, 538, 548, 627, 635, 738, 747], "q = (0, 0, 3/2)": [119, 120, 121, 123, 136, 146, 201, 202, 225, 227, 282, 289, 306, 348, 355, 355, 366, 368, 427, 429, 437, 438, 490, 526, 529, 530, 635, 635, 734, 745]}, "dispersion_cm-1": {"(ζ, 0, 0)": {"ζ = 0": [0, 0, 0, 48, 55, 139, 155, 156, 158, 176, 185, 244, 299, 301, 361, 390, 407, 418, 432, 436, 438, 443, 445, 538, 559, 559, 609, 622, 719, 761], "ζ = 3/4*": [90, 104, 117, 127, 146, 154, 200, 203, 218, 227, 252, 276, 302, 342, 345, 368, 387, 392, 412, 424, 434, 440, 508, 521, 533, 567, 605, 641, 722, 745], "ζ = 3/2": [80, 93, 106, 132, 135, 143, 217, 219, 221, 288, 294, 300, 326, 336, 343, 353, 356, 359, 397, 406, 457, 464, 510, 534, 562, 601, 614, 615, 669, 735]}, "(ζ, ζ, 0)": {"ζ = 0": [0, 0, 0, 48, 55, 139, 155, 156, 158, 176, 185, 244, 299, 301, 361, 390, 407, 418, 432, 436, 438, 443, 445, 539, 559, 559, 609, 622, 719, 761], "ζ = 1/3*": [91, 103, 107, 123, 144, 156, 202, 224, 234, 253, 272, 281, 286, 328, 335, 375, 384, 390, 403, 418, 431, 439, 522, 526, 537, 584, 604, 626, 714, 739], "ζ = 1/2": [78, 92, 106, 134, 135, 144, 214, 219, 221, 288, 294, 299, 329, 338, 343, 351, 356, 360, 396, 406, 457, 465, 510, 534, 562, 600, 614, 615, 669, 736]}, "(0, 0, ζ)": {"ζ = 0": [0, 0, 0, 48, 55, 139, 155, 156, 176, 177, 185, 238, 299, 301, 363, 407, 408, 418, 426, 436, 436, 443, 445, 511, 559, 559, 622, 622, 712, 761], "ζ = 3/4*": [75, 76, 123, 129, 131, 136, 165, 166, 193, 194, 219, 248, 322, 323, 340, 394, 400, 400, 419, 420, 445, 448, 461, 520, 544, 545, 630, 630, 719, 757], "ζ = 3/2": [119, 120, 121, 123, 136, 146, 201, 202, 225, 227, 282, 289, 306, 348, 355, 355, 366, 368, 427, 429, 437, 438, 490, 526, 529, 530, 635, 635, 734, 745]}}, "density_of_states": {"bin_width_cm-1": 40, "percent_of_modes": [0, 1, 9, 10, 4, 8, 6, 6, 6, 10, 9, 4, 4, 7, 3, 7, 0, 2, 5, 0]}, "mean_frequency_cm-1": 358, "mean_frequency_by_element_cm-1": {"La": 137, "Co": 344, "Al": 412, "O": 426}, "debye_temperature_of_the_mean_frequency_K": 687, "widest_gap_cm-1": 28, "branch_groups": [{"branches": 28, "range_cm-1": [0, 641], "kinetic_energy_percent": {"O": 58, "La": 21, "Co": 11, "Al": 10}}, {"branches": 2, "range_cm-1": [669, 761], "kinetic_energy_percent": {"O": 92}}], "zero_point_energy_meV_per_atom": 66.6, "vibrational_free_energy_meV_per_atom": {"50 K": 67, "100 K": 65, "200 K": 57, "298 K": 41, "600 K": -43, "1000 K": -210}, "vibrational_entropy_J_per_K_mol_atoms": {"50 K": 1.0, "100 K": 4.3, "200 K": 12.0, "298 K": 18.8, "600 K": 33.8, "1000 K": 45.9}, "isochoric_heat_capacity_J_per_K_mol_atoms": {"50 K": 2.6, "100 K": 7.4, "200 K": 15.0, "298 K": 19.1, "600 K": 23.2, "1000 K": 24.3}, "isochoric_specific_heat_at_298_K_J_per_g_K": 0.415, "mean_on_site_force_constant_N_per_m": {"La": 190, "Co": 471, "Al": 290, "O": 199}, "rms_displacement_along_one_axis_at_298_K_Å": null, "rms_displacement_along_one_axis_at_0_K_Å": null, "rms_displacement_by_axis_at_298_K_Å": null}, "structure": {"cell": {"a": 5.379, "c": 13.082}, "sites": [["La", "6c", 0, 0, 0.2498], ["Co", "3a", 0, 0, 0], ["Al", "3b", 0, 0, 0.5], ["O", "18f", 0.002, 0.4641, 0.2495]], "relaxed_in": "r²SCAN+U (U = 2.3 eV on Co)", "starting_structure": "a calculated one from the Alexandria database"}, "ground_state": {"method": "r²SCAN+U", "program": "dft", "energy_above_hull_meV_per_atom": 0, "magnetic_order": "none"}, "notes_on_the_results": {"notes": ["No mode is imaginary at the wavevectors that were calculated. Between them the interpolation dips to 4i cm⁻¹ in a few modes, which is probably its own error.", "The optical frequencies at Γ are without the shift of the longitudinal modes, which takes none above the highest.", "The zone's boundary is listed only where a wave doubles the cell. The softest mode there has 70% of its kinetic energy on La and 30% on O. O moves furthest.", "The displacements are unsettled and may be far off, and the sums at 50 to 200 K are less sure than the rest, since they rest on the longest waves, which the interpolation makes too soft.", "The dispersion's lines are in the reciprocal axes of the conventional cell, and run from Γ up to the wave that doubles the primitive cell. A point with * is interpolated, which is least sure for the lowest branches, and can make a real mode imaginary. At ζ = 0 the longitudinal modes have their shift for that direction. Here the interpolation may well make the lowest modes too soft.", "The remaining notes are on the crystal's structure and ground state.", "In its magnetic order, a distortion shifts atoms by up to 0.02 Å, which is averaged out in the structure that is given."]}, "run_times": {"this_property": ["r²SCAN+U single point, 37 runs (10 atoms, 192 k-points): 18 to 28 s each on 4 vCPUs, summing to 14 min.", "r²SCAN+U single point, 114 runs (20 atoms, 96 k-points): 10 to 20 s each on 16 vCPUs, summing to 27 min.", "r²SCAN+U DFPT permittivity and Born charges with their ground state (10 atoms, 5×5×5 k-mesh, further k-points of its own for the field's response): 19 s on 16 vCPUs (AMD EPYC).", "phonopy, phonon spectrum and thermal properties from given force constants (10 atoms): 8 s on 4 vCPUs (AMD EPYC).", "phonopy, phonon density of states from given force constants (10 atoms): 4 s on 4 vCPUs (AMD EPYC).", "phonopy, phonon dispersion from given force constants (10 atoms): 2 s on 4 vCPUs (AMD EPYC).", "Together these used 8.2 vCPU-hours."]}}